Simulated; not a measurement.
{"material": "amorphous SiO₂/largely crystalline HfO₂ with an oxide layer of 75% W and 25% Sr", "family": "dipole layers between amorphous silica and largely crystalline hafnia", "design": {"dopant": "W", "codopant": "Sr", "share": 25}, "added_cations_1e14_per_cm2": {"Sr": 1.81, "W": 5.44}, "method": "Learned potentials made this structure. NEP89 quenched the two films, and PET-MAD relaxed them, and then, with every mass set to 25 u, melted the middle of the stack at 5000 K, held it at 3200 K for 4.5 ps, cooled it to 1400 K in 9 ps and then to 100 K, and relaxed it. r²SCAN at 500 eV (PAW, Γ point, dipole correction) then relaxed it for up to 12 steps, towards 0.12 eV/Å. Atoms tagged 0 stayed where the potentials put them, and those tagged 2 moved as one body. The undoped stacks' and crystalline oxides' values were calculated beforehand in the DFT code, with the same PAW files. A threshold shift is the vacuum step of a blank, which is the same stack with a layer of HfO₂, less this stack's.", "check_against_measurements": "This method missed its check: for six elements, differences between mean shifts were 0.32 V off, where 0.25 was allowed and predicting no change gives 0.44. That supports a large change's direction, and not its size. The other quantities are unchecked. Measured with Sr alone, in other stacks: the most negative of five caps of unknown dose (Kirsch et al., Applied Physics Letters, 2008), whose shifts were 0.25 to 0.6 V in size (Sivasubramani et al., VLSI Symposium 2007). No measured shift was compared for W.", "limits": "There is no silicon channel, gate metal or fixed charge, and the layer was put at the interface by hand. The potentials have no explicit long-range electrostatics. PET-MAD's energies favour large dipoles more than r²SCAN's do, so it probably exaggerates differences between layers. The slab's free faces can set its gap. The melt's height is fixed by an assumed volume for each oxide, which the added thickness mostly repeats.", "note": "This is one small glass. Its step scatters from glass to glass by 0.6 to 1.2 V, depending on the layer, so only the mean of many is a prediction. A state's shares are as the DFT code divides it among the atoms, and another division would give other shares.", "zero_of_the_shifts": "The blank only adds HfO₂ to HfO₂, which should shift nothing, yet its vacuum step lies 0.26 ± 0.05 V from that of the stack with no layer, for an unknown cause. So the zero of these shifts is unsure by about that much, and those from the blank were mostly more negative than the measured ones.", "threshold_shift_of_all_cells_V": {"mean": -0.501, "standard_error": 0.077, "cells": 128, "mean_from_the_stack_with_no_layer": -0.236}, "r2SCAN": {"vacuum_step_hafnia_less_silica_eV": 0.754, "slab_gap_eV": 2.119, "highest_filled_state_shares": {"O": 0.94, "Si": 0.0, "Hf": 0.06, "W": 0.0, "Sr": 0.0}, "lowest_empty_state_shares": {"O": 0.4, "Si": 0.01, "Hf": 0.02, "W": 0.58, "Sr": 0.0}, "threshold_shift_V": -2.381, "largest_force_left_eV_per_angstrom": 0.088, "dopants": {"Sr": {"effective_coordination_number": 5.24, "oxygen_bond_angstrom": 2.479, "share_of_its_oxygens_on_Si": 0.36, "share_of_its_oxygens_on_Hf": 0.0}, "W": {"effective_coordination_number": 4.57, "oxygen_bond_angstrom": 1.834, "share_of_its_oxygens_on_Si": 0.23, "share_of_its_oxygens_on_Hf": 0.35}}, "Si_O_Si_bridges": 44, "oxygens_on_one_Si": 8, "O_O_bonds": 0}, "structure_from_the_learned_potentials": {"cell_angstrom": [10.5, 10.5, 30.0], "elements": "O O O Si O Si Si Si O O O O O O Si O Si Si O O O O O O Si O Si O O Si Si Si O Si O O O Si Si O O O O O O O O Si O O O Si O Si O O O O O O Si O Si O Si O Si O Si O Si O O O O O O O Hf O O O O O O Hf Hf Hf O Hf O Hf O O Hf O O O O O O O O O O Hf O O Hf O O O O Hf O Hf Hf O O O O Hf O Hf O O Hf O O O Hf Hf O O Hf Hf Hf Hf O Hf Hf O O Hf O O W O O O W O O W O O O O O O O W W Sr W O O Sr O O O O", "tags": "1010001111111110011110001100010101011111001110111010111000000010011100001121121121221222111112221212112112221122111122222121122111112122222122211111111111111111111111111111", "positions_angstrom": [[4.307, 8.398, 10.802], [4.009, 0.845, 5.626], [2.167, 5.92, 14.026], [4.506, 9.771, 5.74], [3.148, 3.468, 6.093], [2.521, 4.906, 6.689], [3.388, 4.71, 9.583], [8.299, 3.059, 8.758], [4.909, 0.171, 12.22], [8.524, 5.58, 11.524], [10.407, 3.736, 11.061], [9.499, 0.148, 14.289], [2.282, 3.676, 10.071], [6.69, 6.202, 13.319], [5.719, 0.973, 13.418], [4.399, 2.02, 7.986], [7.486, 9.611, 5.932], [5.417, 2.768, 8.955], [4.727, 1.954, 14.243], [1.141, 1.43, 11.224], [6.414, 8.632, 12.284], [7.993, 0.663, 5.791], [10.472, 0.589, 6.175], [8.596, 8.468, 5.518], [5.433, 9.472, 11.253], [6.101, 6.32, 10.819], [9.773, 7.464, 6.074], [3.448, 8.718, 5.029], [9.188, 4.302, 8.203], [1.352, 2.977, 11.232], [3.411, 1.947, 6.688], [6.957, 5.514, 11.868], [0.634, 7.739, 5.184], [10.035, 5.092, 11.831], [2.069, 1.305, 7.346], [2.56, 8.254, 15.298], [9.287, 6.038, 20.324], [5.903, 7.647, 13.511], [1.09, 7.693, 11.128], [6.78, 3.231, 8.211], [2.666, 6.396, 5.981], [0.243, 10.16, 8.571], [10.21, 8.603, 10.605], [4.849, 4.073, 9.676], [0.579, 6.192, 11.304], [9.349, 5.873, 6.001], [6.062, 9.786, 9.758], [2.692, 7.514, 13.892], [1.653, 7.893, 9.563], [8.902, 1.745, 8.069], [5.79, 1.903, 10.278], [9.834, 4.478, 6.714], [3.55, 6.118, 10.349], [6.864, 2.559, 11.29], [8.208, 2.707, 10.367], [1.863, 9.152, 6.87], [10.144, 7.732, 7.65], [6.03, 9.548, 5.159], [9.42, 3.087, 5.909], [0.948, 4.583, 6.863], [9.185, 1.55, 6.469], [3.348, 5.159, 8.047], [4.862, 7.041, 10.096], [7.209, 9.273, 7.495], [2.166, 7.961, 5.755], [7.034, 1.55, 12.543], [0.261, 8.566, 8.962], [6.501, 3.972, 11.97], [1.078, 0.036, 7.231], [4.611, 9.432, 7.338], [5.838, 8.989, 8.293], [5.655, 7.423, 8.681], [8.649, 2.589, 19.248], [0.408, 4.031, 21.36], [1.653, 4.362, 24.918], [6.405, 0.115, 14.571], [7.943, 4.149, 20.949], [4.092, 0.853, 24.968], [9.915, 1.002, 19.322], [5.48, 4.849, 21.33], [1.688, 2.615, 22.962], [1.927, 3.589, 12.667], [1.652, 0.862, 24.915], [6.904, 7.856, 24.919], [2.878, 9.516, 18.73], [5.529, 4.356, 23.445], [0.281, 4.359, 23.443], [8.197, 6.105, 24.543], [0.186, 9.679, 19.336], [7.064, 2.316, 20.624], [9.923, 1.061, 17.137], [9.845, 7.806, 19.548], [4.877, 8.472, 16.923], [4.094, 4.355, 24.969], [5.529, 0.854, 23.446], [9.342, 0.858, 24.971], [4.293, 7.459, 13.469], [1.69, 9.607, 22.961], [5.641, 2.332, 19.263], [9.345, 4.357, 24.968], [5.684, 7.611, 21.301], [8.021, 8.148, 20.226], [9.66, 2.61, 23.153], [4.541, 4.21, 17.364], [5.612, 9.827, 19.194], [8.196, 9.605, 24.544], [9.666, 9.61, 23.155], [4.412, 2.605, 23.155], [4.371, 0.803, 19.003], [5.765, 0.83, 21.4], [6.939, 6.107, 22.96], [9.664, 6.107, 23.149], [0.673, 4.983, 18.411], [2.71, 4.651, 18.249], [6.341, 6.019, 19.083], [9.79, 4.182, 19.776], [8.194, 2.607, 24.546], [4.414, 9.604, 23.153], [6.94, 9.601, 22.962], [6.904, 4.359, 24.916], [1.654, 7.856, 24.912], [2.958, 7.984, 17.418], [1.69, 6.104, 22.956], [6.699, 9.568, 20.775], [9.202, 6.511, 17.756], [4.414, 6.105, 23.152], [0.278, 0.86, 23.445], [2.946, 4.317, 20.234], [6.488, 8.196, 14.892], [3.04, 7.968, 21.118], [1.851, 9.517, 20.701], [1.893, 2.595, 20.91], [9.346, 7.855, 24.965], [8.165, 0.49, 20.412], [0.281, 7.856, 23.44], [5.532, 7.854, 23.446], [2.945, 6.104, 24.541], [2.944, 2.606, 24.544], [4.094, 7.854, 24.969], [7.272, 6.062, 20.904], [2.945, 9.603, 24.543], [6.938, 2.605, 22.963], [6.901, 0.856, 24.916], [3.994, 6.284, 20.861], [3.05, 0.936, 20.537], [1.856, 8.101, 12.514], [6.084, 9.563, 16.137], [0.889, 7.812, 17.892], [0.4, 8.051, 21.227], [2.812, 3.475, 15.302], [6.141, 5.033, 17.578], [2.264, 6.052, 16.78], [4.952, 0.628, 16.677], [9.713, 1.508, 15.392], [6.252, 6.044, 16.174], [7.49, 9.656, 17.078], [10.187, 7.01, 15.345], [0.538, 2.451, 14.572], [0.335, 4.61, 15.828], [3.138, 2.145, 17.644], [8.348, 2.567, 15.158], [0.27, 6.374, 16.864], [1.408, 4.254, 14.346], [9.713, 0.346, 11.84], [3.602, 1.809, 15.887], [0.77, 2.538, 19.259], [0.528, 0.908, 21.259], [8.312, 5.122, 15.137], [2.448, 0.679, 15.401], [10.191, 4.834, 13.416], [3.555, 6.462, 18.845], [7.536, 4.03, 17.314]]}, "structure_after_r2SCAN": {"cell_angstrom": [10.5, 10.5, 30.0], "elements": "O O O Si O Si Si Si O O O O O O Si O Si Si O O O O O O Si O Si O O Si Si Si O Si O O O Si Si O O O O O O O O Si O O O Si O Si O O O O O O Si O Si O Si O Si O Si O Si O O O O O O O Hf O O O O O O Hf Hf Hf O Hf O Hf O O Hf O O O O O O O O O O Hf O O Hf O O O O Hf O Hf Hf O O O O Hf O Hf O O Hf O O O Hf Hf O O Hf Hf Hf Hf O Hf Hf O O Hf O O W O O O W O O W O O O O O O O W W Sr W O O Sr O O O O", "tags": "1010001111111110011110001100010101011111001110111010111000000010011100001121121121221222111112221212112112221122111122222121122111112122222122211111111111111111111111111111", "positions_angstrom": [[4.387, 8.386, 10.792], [4.009, 0.845, 5.626], [2.406, 5.767, 13.621], [4.506, 9.771, 5.74], [3.148, 3.468, 6.093], [2.521, 4.906, 6.689], [3.488, 4.683, 9.556], [8.31, 3.057, 8.757], [4.984, 0.106, 12.268], [8.67, 5.47, 11.096], [10.566, 3.617, 10.656], [9.595, 0.024, 13.819], [2.492, 3.488, 9.862], [7.131, 6.316, 13.1], [5.858, 0.916, 13.429], [4.399, 2.02, 7.986], [7.486, 9.611, 5.932], [5.448, 2.764, 8.933], [4.906, 2.006, 14.149], [1.206, 1.264, 10.883], [6.592, 8.656, 12.155], [7.993, 0.663, 5.791], [10.472, 0.589, 6.175], [8.596, 8.468, 5.518], [5.509, 9.468, 11.238], [6.171, 6.272, 10.748], [9.773, 7.464, 6.074], [3.448, 8.718, 5.029], [9.188, 4.302, 8.203], [1.466, 2.798, 10.939], [3.411, 1.947, 6.688], [7.173, 5.518, 11.697], [0.634, 7.739, 5.184], [10.182, 4.972, 11.434], [2.069, 1.305, 7.346], [2.813, 8.167, 14.948], [9.296, 6.008, 19.62], [6.178, 7.641, 13.417], [1.272, 7.574, 10.94], [6.81, 3.155, 8.154], [2.666, 6.396, 5.981], [0.243, 10.16, 8.571], [10.333, 8.461, 10.515], [4.994, 4.155, 9.571], [0.766, 6.059, 10.945], [9.349, 5.873, 6.001], [6.068, 9.831, 9.717], [2.968, 7.35, 13.593], [1.793, 7.92, 9.383], [8.902, 1.745, 8.069], [5.773, 1.955, 10.298], [9.834, 4.478, 6.714], [3.598, 6.08, 10.358], [6.898, 2.556, 11.298], [8.225, 2.67, 10.342], [1.863, 9.152, 6.87], [10.144, 7.732, 7.65], [6.03, 9.548, 5.159], [9.42, 3.087, 5.909], [0.948, 4.583, 6.863], [9.185, 1.55, 6.469], [3.348, 5.159, 8.047], [4.914, 7.016, 10.109], [7.209, 9.273, 7.495], [2.166, 7.961, 5.755], [7.101, 1.481, 12.469], [0.343, 8.548, 8.907], [6.676, 3.999, 11.977], [1.078, 0.036, 7.231], [4.611, 9.432, 7.338], [5.838, 8.989, 8.293], [5.655, 7.423, 8.681], [8.675, 2.521, 18.709], [0.42, 4.006, 20.748], [1.669, 4.322, 24.298], [6.551, 0.112, 14.614], [8.014, 4.139, 20.393], [4.108, 0.813, 24.348], [9.94, 0.936, 18.821], [5.516, 4.814, 20.713], [1.704, 2.576, 22.341], [2.067, 3.416, 12.346], [1.668, 0.822, 24.294], [6.92, 7.817, 24.299], [3.07, 9.464, 18.278], [5.545, 4.317, 22.825], [0.297, 4.319, 22.823], [8.214, 6.066, 23.923], [0.286, 9.647, 18.759], [7.162, 2.317, 20.092], [9.984, 0.968, 16.647], [9.944, 7.776, 18.969], [5.083, 8.26, 16.662], [4.11, 4.315, 24.349], [5.545, 0.815, 22.826], [9.358, 0.818, 24.35], [4.59, 7.269, 13.249], [1.706, 9.567, 22.34], [5.748, 2.44, 18.736], [9.361, 4.317, 24.348], [5.73, 7.604, 20.674], [8.099, 8.114, 19.634], [9.677, 2.57, 22.533], [4.593, 3.98, 16.753], [5.944, 9.883, 18.393], [8.212, 9.565, 23.924], [9.682, 9.57, 22.535], [4.428, 2.565, 22.535], [4.548, 0.833, 18.715], [5.682, 0.729, 20.652], [6.955, 6.068, 22.339], [9.68, 6.068, 22.529], [0.797, 4.978, 17.917], [2.768, 4.52, 17.722], [6.466, 5.909, 18.438], [9.825, 4.145, 19.158], [8.21, 2.567, 23.925], [4.43, 9.564, 22.532], [6.956, 9.562, 22.342], [6.92, 4.319, 24.295], [1.67, 7.816, 24.292], [3.149, 7.887, 17.018], [1.706, 6.064, 22.336], [6.793, 9.477, 20.175], [9.282, 6.33, 16.974], [4.43, 6.065, 22.532], [0.294, 0.821, 22.825], [2.974, 4.246, 19.729], [6.681, 8.227, 14.792], [3.066, 7.889, 20.526], [1.935, 9.474, 20.131], [1.883, 2.537, 20.315], [9.362, 7.816, 24.345], [8.217, 0.453, 19.961], [0.297, 7.816, 22.82], [5.548, 7.815, 22.825], [2.961, 6.064, 23.921], [2.96, 2.567, 23.924], [4.11, 7.814, 24.349], [7.304, 6.036, 20.278], [2.962, 9.564, 23.923], [6.954, 2.566, 22.342], [6.917, 0.816, 24.295], [3.932, 6.144, 20.351], [3.053, 0.87, 20.097], [2.093, 7.954, 12.268], [6.304, 9.525, 16.208], [1.022, 7.724, 17.422], [0.433, 7.99, 20.632], [2.83, 3.409, 15.048], [6.182, 4.83, 17.018], [2.411, 5.949, 16.268], [5.029, 0.629, 16.499], [9.82, 1.396, 14.91], [6.277, 5.806, 15.588], [7.899, 9.415, 16.824], [10.576, 7.038, 14.738], [0.676, 2.331, 14.156], [0.397, 4.525, 15.39], [3.166, 2.143, 17.48], [8.488, 2.486, 14.645], [0.448, 6.354, 16.292], [1.54, 4.157, 13.981], [9.712, 0.253, 11.452], [3.745, 1.815, 15.731], [0.762, 2.5, 18.665], [0.515, 0.891, 20.672], [8.476, 4.989, 14.789], [2.624, 0.68, 15.176], [10.322, 4.705, 13.007], [3.694, 6.299, 18.32], [7.592, 3.842, 16.782]]}, "run_times": ["melt and quench of 2 cells with the learned potential PET-MAD, 64 runs (172 atoms): 2,326 to 5,954 s each on 4 vCPUs (AMD EPYC, Intel Xeon).", "r²SCAN relaxation, 128 runs (172 atoms): 147 to 1,812 s each on 16 vCPUs (AMD EPYC, Intel Xeon).", "HSE06 single point, 4 runs (172 atoms): 486 to 867 s each on 16 vCPUs (AMD EPYC, Intel Xeon)."]}